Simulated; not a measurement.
{"formula": "GdZnSbO", "space_group": "P4/nmm", "property": "band gap and magnetic moments under pressure", "method": {"name": "r²SCAN, from cells of slightly less and more volume with the shape and atoms relaxed, at 0 K", "program": "dft", "known_error": "In our tests of r²SCAN on nine mostly stiff crystals without moments, the gap's dE/d ln V was on average 1.0 eV from the measured one and its dE/dP 7 meV per GPa, though a soft crystal's error per GPa can be many times that, and those tests say nothing of a magnet's slopes."}, "notes": ["The slopes leave out spin–orbit coupling, which can change them.", "The remaining notes are on the crystal's structure and ground state.", "With spin–orbit coupling a gap in r²SCAN is usually too narrow, so it needn't be nearer the real one than the gap without.", "r²SCAN can choose the wrong magnetic order, or give one to a crystal that really has none."], "caution": "Some of these results are doubtful; see the notes after them.", "structure": {"origin_choice": 2, "cell": {"a": 4.099, "c": 9.463}, "sites": [["Gd", "2c", 0.25, 0.25, 0.3875], ["Zn", "2a", 0.75, 0.25, 0], ["Sb", "2c", 0.25, 0.25, 0.8141], ["O", "2b", 0.75, 0.25, 0.5]], "relaxed_in": "r²SCAN", "starting_structure": "a calculated one, made by putting other elements into a structure from the Materials Project or the Crystallography Open Database and relaxing it with the learned potential PET-OMat"}, "values": {"gap_slope_with_pressure_meV_per_GPa": 8.0, "gap_slope_with_log_volume_eV": -0.56, "least_direct_gap_slope_with_log_volume_eV": -0.35, "log_moment_slope_with_log_volume": 0.01, "hydrostatic_bulk_modulus_GPa": 70.3}, "ground_state": {"method": "r²SCAN", "program": "dft", "energy_above_hull_meV_per_atom": 0, "band_gap_eV": 0.61, "band_gap_with_spin_orbit_eV": 0.41, "magnetic_order": "antiferromagnetic"}, "notes_on_the_results": {"notes": ["With 2% less and more volume (steps of 0.02 in ln V), and the shape and atoms relaxed, in the same magnetic order, the pressure changes by +1.47 and −1.34 GPa, which is a bulk modulus of 70.3 GPa. Each 1% of volume changes a by 0.26% and c by 0.48%.", "The r²SCAN gap changes by +9 meV when squeezed and by −13 meV when stretched, so dE/d ln V is −0.56 eV and dE/dP is 8.0 meV per GPa.", "The least direct gap changes by +5 meV when squeezed and by −9 meV when stretched, so its dE/d ln V is −0.35 eV and its dE/dP is 4.9 meV per GPa. The two sides differ, so that slope is rough.", "The integral of the spin density's size, which is 1.77 μB per atom, changes by −0.02% when squeezed and by +0.02% when stretched, so d ln m/d ln V is 0.01.", "A slope of under 1 eV in the volume is within the method's error, so even its sign is unsure.", "The remaining notes are on the crystal's structure and ground state.", "Without spin–orbit coupling, a narrow gap in r²SCAN of a compound of Sb, Te, Hg or Tl can be too wide as well as too narrow."]}, "run_times": {"this_property": ["r²SCAN relaxation in a fixed cell, 5 runs (8 atoms, 256 k-points, spin-polarised): from 18 s (2 steps) to 42 s (3 steps) on 16 vCPUs (Intel Xeon), summing to 2.7 min.", "r²SCAN single point with band energies, 3 runs (8 atoms, 256 k-points, spin-polarised): from 49 s (bands at 32 k-points) to 59 s (bands at 56 k-points) on 4 vCPUs (Intel Xeon), summing to 2.8 min.", "Together these used 54 vCPU-minutes."]}}